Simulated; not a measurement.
{"formula": "C12H14N2O6P2Zn", "space_group": "P-1", "property": "spin–orbit splittings at the band edges", "method": {"name": "r²SCAN with spin–orbit coupling", "program": "dft", "known_error": "In our tests on 11 semiconductors with no atom heavier than tellurium, r²SCAN's split-off energies were typically 5% under the measured ones (in Carrier and Wei, arXiv:cond-mat/0403409), while its gaps are usually too narrow, and its spin splittings have had only one test against measurement (Sakano et al., arXiv:1205.3005)."}, "notes": ["The bands, and so the gap, were made self-consistent with spin–orbit coupling, with no atom moved.", "The crystal has an inversion, which with time reversal keeps every level twofold, so no band's spins are split.", "Coordinates of k are in the reciprocal axes of the conventional cell.", "The remaining notes are on the crystal's structure and ground state.", "The gap in r²SCAN+rVV10 is typically 20 to 30% too narrow, by our tests."], "values": {"r²SCAN_gap_without_the_coupling_eV": 3.14, "r²SCAN_gap_with_the_coupling_eV": 3.14, "valence_top_at": "zone-boundary point k = (0.5, 0, −0.5)", "conduction_bottom_at": "Γ", "valence_spin_splitting_meV": 0, "valence_spin_splitting_coefficient_α_eV_Å": 0, "conduction_spin_splitting_meV": 0, "conduction_spin_splitting_coefficient_α_eV_Å": 0}, "structure": {"cell": {"a": 5.486, "b": 10.639, "c": 12.299, "alpha": 97.1, "beta": 90.41, "gamma": 103.28}, "sites": [["N", "2i", 0.0223, 0.016, 0.328], ["N", "2i", 0.4047, 0.076, 0.202], ["H", "2i", -0.0185, 0.395, 0.9324], ["H", "2i", 0.0845, 0.7078, 0.2674], ["H", "2i", 0.0974, 0.9264, 0.9523], ["H", "2i", 0.1038, 0.5323, 0.761], ["H", "2i", 0.1594, 0.5962, 0.4298], ["H", "2i", 0.2399, 0.9199, 0.5775], ["H", "2i", 0.2536, 0.4642, 0.4761], ["H", "2i", 0.2302, 0.166, 0.9338], ["H", "2i", 0.2755, 0.3313, 0.6111], ["H", "2i", 0.3483, 0.7794, 0.8638], ["H", "2i", 0.3985, 0.7568, 0.1744], ["H", "2i", 0.3892, 0.4998, 0.8841], ["H", "2i", 0.4427, 0.1437, 0.5294], ["H", "2i", 0.4289, 0.6303, 0.9901], ["Zn", "2i", 0.1992, 0.2034, 0.2892], ["C", "2i", 0.0111, 0.7885, 0.3045], ["C", "2i", 0.1157, 0.9154, 0.2842], ["C", "2i", 0.1378, 0.5345, 0.4958], ["C", "2i", 0.1747, 0.0059, 0.6083], ["C", "2i", 0.1918, 0.2335, 0.6279], ["C", "2i", 0.2591, 0.9661, 0.907], ["C", "2i", 0.2869, 0.1291, 0.5836], ["C", "2i", 0.3325, 0.9494, 0.214], ["C", "2i", 0.3337, 0.0976, 0.8962], ["C", "2i", 0.3971, 0.8827, 0.8569], ["C", "2i", 0.4589, 0.8589, 0.1647], ["C", "2i", 0.4968, 0.4532, 0.0425], ["P", "2i", 0.187, 0.3921, 0.0877], ["P", "2i", 0.2565, 0.6387, 0.6203], ["O", "2i", 0.0201, 0.3306, 0.9793], ["O", "2i", 0.0893, 0.7317, 0.6462], ["O", "2i", 0.0926, 0.5062, 0.1452], ["O", "2i", 0.1857, 0.2808, 0.1516], ["O", "2i", 0.2494, 0.5452, 0.7114], ["O", "2i", 0.47, 0.299, 0.3948]], "relaxed_in": "r²SCAN+rVV10", "starting_structure": "a measured one from the Crystallography Open Database"}, "ground_state": {"method": "r²SCAN+rVV10", "program": "dft", "energy_above_hull_meV_per_atom": 140, "magnetic_order": "none"}, "notes_on_the_results": {"notes": ["Without the coupling, neither edge is a threefold level that lies clear of the other bands, so no split-off energy is given."]}, "run_times": {"this_property": ["r²SCAN single point, 2 runs (74 atoms): 13 s (16 k-points) and 29 s (60 k-points) on 16 vCPUs (AMD EPYC).", "r²SCAN single point with band energies, 2 runs (74 atoms, 16 k-points): 13 s (bands at 14 k-points) and 38 s (bands at 81 k-points) on 16 vCPUs (AMD EPYC).", "r²SCAN+SOC single point with band energies (74 atoms, 16 k-points, with a search for the band edges over many further k-points): 44 s on 16 vCPUs (AMD EPYC).", "Together these used 37 vCPU-minutes."]}}